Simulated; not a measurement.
{"formula": "BaMgZn", "space_group": "C2/m", "property": "electric field gradients and quadrupole couplings", "method": {"name": "r²SCAN", "program": "dft", "known_error": "In our tests on 74 crystals, 83 quadrupole couplings of various elements lay typically 10% from the measured ones, and within 25% four times in five, though small ones can be far off."}, "notes": ["The gradients are for atoms at rest. Vzz is the tensor's principal value of largest size. A coupling is the size of eQVzz/h, for the isotope's tabulated quadrupole moment Q (Stone, IAEA, INDC(NDS)-0833, 2021)."], "caution": "Some of these results are doubtful; see the notes after them.", "structure": {"cell": {"a": 14.423, "b": 4.555, "c": 6.136, "beta": 107.23}, "sites": [["Ba", "4i", 0.1157, 0, 0.3251], ["Mg", "4i", 0.4038, 0, 0.2012], ["Zn", "4i", 0.2204, 0, 0.9028]], "relaxed_in": "r²SCAN", "starting_structure": "a calculated one from the Alexandria database"}, "values": {"sites": {"Ba": {"Vzz_1e21_V_per_m2": -6.62, "asymmetry": 0.36, "isotope": "137Ba", "quadrupole_coupling_size_MHz": 37.8, "highest_NQR_line_MHz": 19.3}, "Mg": {"Vzz_1e21_V_per_m2": 1.05, "asymmetry": 0.48, "isotope": "25Mg", "quadrupole_coupling_size_MHz": 5.04, "highest_NQR_line_MHz": 1.45}, "Zn": {"Vzz_1e21_V_per_m2": 5.13, "asymmetry": 0.97, "Vzz_axis": "at 73° to its shortest bond (to Zn)", "isotope": "67Zn", "quadrupole_coupling_size_MHz": 15.1, "highest_NQR_line_MHz": 4.03}}}, "ground_state": {"method": "r²SCAN", "program": "dft", "energy_above_hull_meV_per_atom": 30, "magnetic_order": "none"}, "notes_on_the_results": {"notes": ["At Ba and Mg, a coarser mesh of k-points may change the gradient by up to a quarter, or by 0.04 × 10²¹ V/m² where it is small.", "Where the asymmetry is near 1, Vzz's sign and axis say little."]}, "run_times": {"this_property": ["r²SCAN single point with electric field gradients, 2 runs (6 atoms): 14 s (1,125 k-points) and 29 s (2,520 k-points) on 16 vCPUs (AMD EPYC)."]}}